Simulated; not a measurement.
{"formula": "C14H18Br2I2N2", "space_group": "P-1", "property": "electric field gradients and quadrupole couplings", "method": {"name": "r²SCAN+rVV10", "program": "dft", "known_error": "In our tests on 74 crystals, 83 quadrupole couplings of various elements lay typically 10% from the measured ones, and within 25% four times in five, though small ones can be far off."}, "notes": ["The gradients are for atoms at rest. Vzz is the tensor's principal value of largest size. A coupling is the size of eQVzz/h, for the isotope's tabulated quadrupole moment Q (Stone, IAEA, INDC(NDS)-0833, 2021). A site's number counts its element's sites in the structure's order.", "Spin–orbit coupling is left out, which can move the gradients at and beside I. In our tests it moved some heavy elements' by next to nothing, and Bi's in Bi₂Se₃ by over half.", "Our tests had no ²H, and no ¹⁴N in a molecule. Where water or a CH₃, NH₃ or NH₄ group turns, a measured coupling is an average, and can be far smaller.", "The remaining notes are on the crystal's structure and ground state.", "In a crystal of molecules, the gap in r²SCAN+rVV10 was typically 35 to 45% narrower than by G₀W₀ in our tests.", "With spin–orbit coupling a gap in r²SCAN+rVV10 is usually too narrow, so it needn't be nearer the real one than the gap without."], "caution": "Some of these results are doubtful; see the notes after them.", "structure": {"cell": {"a": 7.444, "b": 8.185, "c": 8.649, "alpha": 99.4, "beta": 102.04, "gamma": 114.75}, "sites": [["C", "2i", 0.1278, 0.7127, 0.1642], ["C", "2i", 0.1781, 0.3334, 0.3461], ["C", "2i", 0.1703, 0.8715, 0.3028], ["C", "2i", 0.1978, 0.1717, 0.3896], ["C", "2i", 0.238, 0.8732, 0.4657], ["C", "2i", 0.2692, 0.1784, 0.5535], ["C", "2i", 0.2869, 0.0272, 0.5924], ["H", "2i", 0.035, 0.3576, 0.9122], ["H", "2i", 0.017, 0.2944, 0.2809], ["H", "2i", 0.162, 0.6105, 0.212], ["H", "2i", 0.2227, 0.7622, 0.0842], ["H", "2i", 0.2325, 0.4462, 0.4583], ["H", "2i", 0.2708, 0.3837, 0.265], ["H", "2i", 0.2546, 0.7543, 0.4914], ["H", "2i", 0.3079, 0.3025, 0.6482], ["H", "2i", 0.3399, 0.03, 0.7202], ["N", "2i", 0.1473, 0.0184, 0.2686], ["I", "1a", 0, 0, 0], ["I", "1e", 0.5, 0.5, 0], ["Br", "2i", 0.3702, 0.6833, 0.8054]], "relaxed_in": "r²SCAN+rVV10", "starting_structure": "a measured one from the Crystallography Open Database"}, "values": {"sites": {"C1": {"Vzz_1e21_V_per_m2": 1.11, "asymmetry": 0.2}, "C2": {"Vzz_1e21_V_per_m2": 1.08, "asymmetry": 0.38}, "C3": {"Vzz_1e21_V_per_m2": -2.99, "asymmetry": 0.95}, "C4": {"Vzz_1e21_V_per_m2": -2.99, "asymmetry": 0.99}, "C5": {"Vzz_1e21_V_per_m2": 2.52, "asymmetry": 0.21}, "C6": {"Vzz_1e21_V_per_m2": 2.68, "asymmetry": 0.21}, "C7": {"Vzz_1e21_V_per_m2": 4.06, "asymmetry": 0.07}, "H1": {"Vzz_1e21_V_per_m2": 2.74, "asymmetry": 0.04, "isotope": "2H", "quadrupole_coupling_size_MHz": 0.19, "highest_NQR_line_MHz": 0.144}, "H2": {"Vzz_1e21_V_per_m2": 2.71, "asymmetry": 0.04, "isotope": "2H", "quadrupole_coupling_size_MHz": 0.187, "highest_NQR_line_MHz": 0.142}, "H3": {"Vzz_1e21_V_per_m2": 2.85, "asymmetry": 0.05, "isotope": "2H", "quadrupole_coupling_size_MHz": 0.197, "highest_NQR_line_MHz": 0.15}, "H4": {"Vzz_1e21_V_per_m2": 2.69, "asymmetry": 0.03, "isotope": "2H", "quadrupole_coupling_size_MHz": 0.186, "highest_NQR_line_MHz": 0.141}, "H5": {"Vzz_1e21_V_per_m2": 2.74, "asymmetry": 0.06, "isotope": "2H", "quadrupole_coupling_size_MHz": 0.19, "highest_NQR_line_MHz": 0.145}, "H6": {"Vzz_1e21_V_per_m2": 2.73, "asymmetry": 0.04, "isotope": "2H", "quadrupole_coupling_size_MHz": 0.188, "highest_NQR_line_MHz": 0.143}, "H7": {"Vzz_1e21_V_per_m2": 2.87, "asymmetry": 0.07, "isotope": "2H", "quadrupole_coupling_size_MHz": 0.198, "highest_NQR_line_MHz": 0.152}, "H8": {"Vzz_1e21_V_per_m2": 2.83, "asymmetry": 0.07, "isotope": "2H", "quadrupole_coupling_size_MHz": 0.196, "highest_NQR_line_MHz": 0.15}, "H9": {"Vzz_1e21_V_per_m2": 2.79, "asymmetry": 0.03, "isotope": "2H", "quadrupole_coupling_size_MHz": 0.193, "highest_NQR_line_MHz": 0.146}, "N": {"Vzz_1e21_V_per_m2": -2.77, "asymmetry": 0.7, "isotope": "14N", "quadrupole_coupling_size_MHz": 1.37, "highest_NQR_line_MHz": 1.26}, "I1": {"Vzz_1e21_V_per_m2": 182, "asymmetry": 0.1, "isotope": "127I", "quadrupole_coupling_size_MHz": 3020, "highest_NQR_line_MHz": 904}, "I2": {"Vzz_1e21_V_per_m2": 159, "asymmetry": 0.03, "isotope": "127I", "quadrupole_coupling_size_MHz": 2649, "highest_NQR_line_MHz": 795}, "Br": {"Vzz_1e21_V_per_m2": 48.0, "asymmetry": 0.05, "Vzz_axis": "towards a neighbouring I", "isotope": "79Br", "quadrupole_coupling_size_MHz": 358, "highest_NQR_line_MHz": 179}}}, "ground_state": {"method": "r²SCAN+rVV10", "program": "dft", "energy_above_hull_meV_per_atom": 171, "magnetic_order": "none"}, "notes_on_the_results": {"notes": ["By Löwdin's projections, Br's p orbital along the axis of Vzz holds 1.51 electrons, and the two across it 1.96 each on average. These counts move charge from anions to cations, so they compare only between sites with like neighbours, and to about 0.03 electron. In our tests such counts followed large changes of a gradient, but not always those of about 10%.", "Where the asymmetry is near 1, Vzz's sign and axis say little."]}, "run_times": {"this_property": ["r²SCAN+rVV10 single point with electric field gradients (38 atoms, 100 k-points): 19 s on 16 vCPUs (AMD EPYC).", "r²SCAN+rVV10 single point (38 atoms, 100 k-points): 29 s on 16 vCPUs (AMD EPYC).", "Together these used 13 vCPU-minutes."]}}